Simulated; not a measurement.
{"series": "BHCl2* → BCl2* + H*, on the clean faces of conductors", "what_changes": "the face", "about": "These values are gathered from the members' own records, and the series may have further members that aren't given here. A pair of members is compared in the methods that have both. The methods disagree on it if two put it in opposite orders, each by more than any stated margin, and it's otherwise too close to tell if one is within that margin. Signs are counted likewise. A percentage is null where the mean size is within the margin. Agreement between methods doesn't show that they're right.", "quantities": [{"quantity": "the reaction's energy, in eV", "methods_and_checks": ["Plane-wave PAW DFT. rev-vdW-DF2 made the structures and vibrations, from starts that learned potentials proposed, and r²SCAN+rVV10, optB88-vdW and RPBE are single points on those structures. optB88-vdW is close kin to rev-vdW-DF2, so their agreement shows little, and RPBE has no dispersion, so it binds large fragments too weakly. A star marks what is adsorbed. Each fragment is alone in its cell on a clean face, where a film that grows is crowded and rough. Energies are electronic, with no zero-point energy unless they say so. Against 9 binding energies of H, O and small molecules on Ru, Rh and Ir, derived from measurements, the mean absolute error was 0.33 eV (29% of the mean size) in rev-vdW-DF2, 0.49 (43%) in r²SCAN+rVV10, 0.33 (29%) in optB88-vdW and 0.29 (25%) in RPBE. In rev-vdW-DF2, all of them were too strong. RPBE's error is mostly that of NH₃ and two alkanes, which it binds too weakly or not at all. In rev-vdW-DF2, 7 differences between them of over 0.2 eV (0.61 on average) were 25% off, and 100% had the right sign. So rev-vdW-DF2 missed our pass mark (0.2 eV and 25%, with differences under 50% off and 85% right in sign). Trends between faces are barely tested. No measured case had a halogen, a precursor or a large ligand, or was on Mo or a compound."], "members": [{"member": "Co(0001)", "rev-vdW-DF2": 0.15, "r²SCAN+rVV10": 0.24, "optB88-vdW": 0.16, "RPBE": 0.15}, {"member": "Cu(111)", "rev-vdW-DF2": 0.28, "r²SCAN+rVV10": 0.3, "optB88-vdW": 0.28, "RPBE": 0.19}, {"member": "Ir(111)", "rev-vdW-DF2": -0.67, "r²SCAN+rVV10": -0.72, "optB88-vdW": -0.62, "RPBE": -0.78}, {"member": "Mo(110)", "rev-vdW-DF2": 0.08, "r²SCAN+rVV10": 0.04, "optB88-vdW": 0.11, "RPBE": 0.14}, {"member": "Mo(111)", "rev-vdW-DF2": 0.39, "r²SCAN+rVV10": 0.38, "optB88-vdW": 0.42, "RPBE": 0.35}, {"member": "Ni(111)", "rev-vdW-DF2": -0.12, "r²SCAN+rVV10": 0.04, "optB88-vdW": -0.13, "RPBE": -0.13}, {"member": "Rh(100)", "rev-vdW-DF2": -0.28, "r²SCAN+rVV10": -0.31, "optB88-vdW": -0.27, "RPBE": -0.24}, {"member": "Rh(111)", "rev-vdW-DF2": -0.24, "r²SCAN+rVV10": -0.21, "optB88-vdW": -0.27, "RPBE": -0.24}, {"member": "Rh(211)", "rev-vdW-DF2": -0.25, "r²SCAN+rVV10": -0.32, "optB88-vdW": -0.22, "RPBE": 0.04}, {"member": "Ru(0001)", "rev-vdW-DF2": 0.03, "r²SCAN+rVV10": 0.03, "optB88-vdW": 0.06, "RPBE": 0.05}, {"member": "W(110)", "rev-vdW-DF2": 0.09, "r²SCAN+rVV10": 0.0, "optB88-vdW": 0.13, "RPBE": 0.12}], "agreement": {"margin": 0.05, "all methods but RPBE": {"on_each_member's_sign": {"agree": 7, "disagree": 0, "too_close_to_tell": 4}, "on_each_pair's_order": {"agree": 44, "disagree": 0, "too_close_to_tell": 11}}, "all methods": {"on_each_member's_sign": {"agree": 6, "disagree": 0, "too_close_to_tell": 5}, "on_each_pair's_order": {"agree": 40, "disagree": 2, "too_close_to_tell": 13}}, "r²SCAN+rVV10 against rev-vdW-DF2": {"on_each_member's_sign": {"agree": 7, "disagree": 0, "too_close_to_tell": 4}, "on_each_pair's_order": {"agree": 46, "disagree": 0, "too_close_to_tell": 9}, "mean_difference": 0.000909, "mean_absolute_difference_as_percent_of_the_mean_size": 22.9, "mean_absolute_difference_in_changes_between_members_as_percent_of_their_mean_size": 23.8}, "optB88-vdW against rev-vdW-DF2": {"on_each_member's_sign": {"agree": 10, "disagree": 0, "too_close_to_tell": 1}, "on_each_pair's_order": {"agree": 48, "disagree": 0, "too_close_to_tell": 7}, "mean_difference": 0.0173, "mean_absolute_difference_as_percent_of_the_mean_size": 10.5, "mean_absolute_difference_in_changes_between_members_as_percent_of_their_mean_size": 7.8}, "RPBE against rev-vdW-DF2": {"on_each_member's_sign": {"agree": 9, "disagree": 0, "too_close_to_tell": 2}, "on_each_pair's_order": {"agree": 44, "disagree": 1, "too_close_to_tell": 10}, "mean_difference": 0.0173, "mean_absolute_difference_as_percent_of_the_mean_size": 26.7, "mean_absolute_difference_in_changes_between_members_as_percent_of_their_mean_size": 30.6}}}, {"quantity": "the barrier, as the rise from the reactants to the highest of them, the top and the products, in eV", "methods_and_checks": ["Plane-wave PAW DFT. rev-vdW-DF2 made the structures and vibrations, from starts that learned potentials proposed, and r²SCAN+rVV10, optB88-vdW and RPBE are single points on those structures. optB88-vdW is close kin to rev-vdW-DF2, so their agreement shows little, and RPBE has no dispersion, so it binds large fragments too weakly. A star marks what is adsorbed. Each fragment is alone in its cell on a clean face, where a film that grows is crowded and rough. Energies are electronic, with no zero-point energy unless they say so. Against 15 barriers of small molecules on Ru, Rh, Ir and NiAl, derived from measurements (three are those of functionals that match molecular beams, one of them RPBE), the mean absolute error was 0.41 eV (46% of the mean size) in rev-vdW-DF2, 0.50 (55%) in r²SCAN+rVV10, 0.35 (39%) in optB88-vdW and 0.16 (18%) in RPBE. On average rev-vdW-DF2 put the 7 from the gas 0.56 eV (77%) too low, the 5 splittings on the surface 0.29 eV (31%) too low and the 3 recombinations 0.28 eV (22%) too high. In rev-vdW-DF2, 29 differences between them of over 0.2 eV (0.87 on average) were 58% off, and 86% had the right sign. So rev-vdW-DF2 missed our pass mark (0.2 eV and 25%, with differences under 50% off and 85% right in sign). RPBE met it. Trends between faces are barely tested. No measured case had a halogen, a precursor or a large ligand, or was on Mo or a silicide."], "members": [{"member": "Co(0001)", "rev-vdW-DF2": 0.27, "r²SCAN+rVV10": 0.33, "optB88-vdW": 0.29, "RPBE": 0.27}, {"member": "Cu(111)", "rev-vdW-DF2": 0.57, "r²SCAN+rVV10": 0.61, "optB88-vdW": 0.59, "RPBE": 0.53}, {"member": "Ir(111)", "note": "The saddle's mode hardly changes the reacting B–H distance, so it's mainly another motion, such as a turn, a slide or an approach to the slab.", "rev-vdW-DF2": 0.2, "r²SCAN+rVV10": 0.19, "optB88-vdW": 0.24, "RPBE": 0.19}, {"member": "Mo(110)", "rev-vdW-DF2": 0.47, "r²SCAN+rVV10": 0.46, "optB88-vdW": 0.51, "RPBE": 0.51}, {"member": "Mo(111)", "note": "Further bonds part past its top.", "rev-vdW-DF2": 0.68, "r²SCAN+rVV10": 0.69, "optB88-vdW": 0.76, "RPBE": 0.72}, {"member": "Mo(321)", "rev-vdW-DF2": 0.59, "r²SCAN+rVV10": 0.56, "optB88-vdW": 0.58, "RPBE": 0.36}, {"member": "Ni(111)", "rev-vdW-DF2": 0.23, "r²SCAN+rVV10": 0.31, "optB88-vdW": 0.23, "RPBE": 0.2}, {"member": "Rh(100)", "note": "The saddle's mode hardly changes the reacting B–H distance, so it's mainly another motion, such as a turn, a slide or an approach to the slab. Further bonds part past its top.", "rev-vdW-DF2": 0.0, "r²SCAN+rVV10": 0.0, "optB88-vdW": 0.0, "RPBE": 0.0}, {"member": "Rh(111)", "rev-vdW-DF2": 0.05, "r²SCAN+rVV10": 0.05, "optB88-vdW": 0.06, "RPBE": 0.06}, {"member": "Rh(211)", "rev-vdW-DF2": 0.14, "r²SCAN+rVV10": 0.13, "optB88-vdW": 0.16, "RPBE": 0.14}, {"member": "Ru(0001)", "rev-vdW-DF2": 0.17, "r²SCAN+rVV10": 0.16, "optB88-vdW": 0.18, "RPBE": 0.17}, {"member": "W(110)", "rev-vdW-DF2": 0.49, "r²SCAN+rVV10": 0.47, "optB88-vdW": 0.53, "RPBE": 0.51}], "agreement": {"margin": 0.05, "all methods but RPBE": {"on_each_member's_sign": {"agree": 10, "disagree": 0, "too_close_to_tell": 2}, "on_each_pair's_order": {"agree": 56, "disagree": 0, "too_close_to_tell": 10}}, "all methods": {"on_each_member's_sign": {"agree": 10, "disagree": 0, "too_close_to_tell": 2}, "on_each_pair's_order": {"agree": 52, "disagree": 2, "too_close_to_tell": 12}}, "r²SCAN+rVV10 against rev-vdW-DF2": {"on_each_member's_sign": {"agree": 10, "disagree": 0, "too_close_to_tell": 2}, "on_each_pair's_order": {"agree": 59, "disagree": 0, "too_close_to_tell": 7}, "mean_difference": 0.00833, "mean_absolute_difference_as_percent_of_the_mean_size": 7.3, "mean_absolute_difference_in_changes_between_members_as_percent_of_their_mean_size": 13.6}, "optB88-vdW against rev-vdW-DF2": {"on_each_member's_sign": {"agree": 10, "disagree": 0, "too_close_to_tell": 2}, "on_each_pair's_order": {"agree": 56, "disagree": 0, "too_close_to_tell": 10}, "mean_difference": 0.0225, "mean_absolute_difference_as_percent_of_the_mean_size": 7.5, "mean_absolute_difference_in_changes_between_members_as_percent_of_their_mean_size": 10.2}, "RPBE against rev-vdW-DF2": {"on_each_member's_sign": {"agree": 10, "disagree": 0, "too_close_to_tell": 2}, "on_each_pair's_order": {"agree": 53, "disagree": 2, "too_close_to_tell": 11}, "mean_difference": -0.0167, "mean_absolute_difference_as_percent_of_the_mean_size": 10.9, "mean_absolute_difference_in_changes_between_members_as_percent_of_their_mean_size": 23.3}}}]}